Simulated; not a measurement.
{"formula": "In3GaAs4", "space_group": "P-43m", "property": "point defect", "of": {"defect": "O on As's site"}, "method": {"name": "HSE06 supercell at one k-point, with the atoms held where r²SCAN+rVV10 left them after a search in PBEsol, and corrected for its size", "program": "VASP 6.6.1, with our DFT code for the band gap and the permittivities, and pydefect 0.10.1 for the correction", "known_error": "Twenty donors' levels were 0.13 eV from measured ones on average, but the eight deeper than 0.1 eV were 0.3 off and the worst 1.2."}, "notes": ["Charges from +1 to −3 were calculated, in a supercell of 48 atoms whose images lie 10.3 Å apart. There, at one mean-value k-point, away from Γ, VASP relaxed 18 defect structures with PBEsol, and then, with r²SCAN+rVV10, the best at each charge that the defect held. A relaxation stops, often at its first step in the second functional, once it is predicted to gain under 4 meV more in the first or 8 meV in the second, and that gain is counted. One that runs out of steps may have up to 50 meV left. The size correction (after Kumagai and Oba) uses a static permittivity of 14.5, from our DFT code's perturbation theory with r²SCAN. That functional gives this crystal a direct gap of only 0.28 eV, so the permittivity is a rough one, from a coarse k-mesh that avoids the points of high symmetry.", "A shallow level's depth isn't the hybrid's own, since the model takes its mass and permittivity from the study in r²SCAN."], "caution": "Some of these results are doubtful; see the notes after them.", "values": {"host_band_gap_eV": 0.58, "stable_charges": [1, 0], "transition_levels": [{"charges": "+1/0", "above_valence_band_eV": 0.58, "below_conduction_band_eV": 0.0, "kind": "shallow donor"}]}, "structure": {"cell": {"a": 5.973}, "sites": [["In", "3c", 0, 0.5, 0.5], ["Ga", "1a", 0, 0, 0], ["As", "4e", 0.2395, 0.2395, 0.2395]], "relaxed_in": "r²SCAN+rVV10", "starting_structure": "an ordered model of a disordered alloy, made by putting other elements into a structure from the Materials Project or the Crystallography Open Database and relaxing it with the learned potential PET-OMat"}, "ground_state": {"method": "r²SCAN+rVV10", "program": "our DFT code", "energy_above_hull_meV_per_atom": 15, "magnetic_order": "none"}, "notes_on_the_results": {"notes": ["VASP then ran HSE06 on three of the defect's structures and on the perfect cell, with the atoms held. Those are the states that were stable in r²SCAN or might become so, and the hybrid hasn't tested any other charge. The valence-band top is the perfect cell's highest level, moved by r²SCAN's step from its k-point to the true top, and the gap of 0.6 eV is HSE06's by our DFT code.", "As the Fermi level rises through the gap, the defect's charge goes from +1 to 0. (+1/0) is shallow: no deeper state of its electron was found, and a hydrogen-like model with a calculated band mass of 0.052 free-electron masses binds it by under 0.01 eV. No negative state was found to be stable in the gap (though the crossing (+1/−1) lies only 0.30 eV inside the conduction band).", "Counting from the valence-band top, the study from r²SCAN+rVV10's energies, in the same gap, has (+1/0) shallow, under 0.01 eV from the conduction-band bottom by a hydrogen-like model.", "At a charge of +1, it has 1 Ga at 2.09 Å and 3 In at 2.36 Å, where As had 1 Ga at 2.48 Å and 3 In at 2.62 Å.", "A DX centre isn't ruled out, since the search has missed that deep state of charge −1 in other such donors. With so narrow a gap in r²SCAN the bands are far from parabolic, so the band mass is rough, and so is a shallow level's depth. Only the nearest neighbours are listed, so longer bonds may be left out.", "The remaining notes are on the crystal's structure and ground state.", "In r²SCAN+rVV10, a gap as narrow as this crystal's is often half the real one, or less."]}, "run_times": {"this_property": ["Our DFT code, r²SCAN single point, 2 runs (8 atoms): 9 s (54 k-points) and 15 s (256 k-points) on 4 vCPUs (Intel Xeon).", "Our DFT code, r²SCAN single point with band energies, 4 runs (8 atoms): from 9 s (5×5×5 k-mesh, bands at 4 k-points) to 16 s (108 k-points, bands at 51 k-points) on 4 vCPUs, summing to 47 s.", "Our DFT code, HSE06 single point with band energies, 2 runs (8 atoms, 5×5×5 k-mesh): 37 s (bands at 1 k-point) and 44 s (bands at 3 k-points) on 16 vCPUs (AMD EPYC).", "Our DFT code, r²SCAN DFPT permittivity and Born charges with their ground state (8 atoms, 54 k-points): 3.3 min on 4 vCPUs (Intel Xeon).", "Our DFT code, r²SCAN DFPT Γ-point phonons with their ground state (8 atoms, 54 k-points): 17 min on 4 vCPUs (Intel Xeon).", "pydefect, finite-size charge corrections, 21 runs: 2 to 3 s each on 4 vCPUs (Intel Xeon), summing to 43 s.", "Its runs, timed or not, include those on the perfect crystal, and the semilocal search for the defect's structures."]}}